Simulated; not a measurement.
{"material": "amorphous Si₇₉Mg₂₁ oxynitride with 16% N", "nominal_atomic_percent": {"Mg": 7.9, "N": 9.98, "O": 52.39, "Si": 29.73}, "how_its_cells_were_made": "The learned potential PET-MAD-S 1.6 cooled 6 melts of about 100 atoms (starting temperature 4000 to 4500 K) at 89 to 98 K/ps, with its pressure corrected to DFT's, to 45% of their starting temperature, and then to 300 K in a few ps. VASP, in r²SCAN+rVV10 without spin, then relaxed each glass's atoms and volume at 0 K. Springs kept the hot anions from pairing. So fast a quench leaves more disorder than a real glass has, and the composition may really crystallise or unmix.", "cells": 6, "density": {"method": "The volume that VASP's r²SCAN+rVV10 gave after the learned potential's quench.", "known_error": "It was 4% from the measured density (root mean square) in 45 oxide glasses and dense films.", "g_per_cm3": 2.58}, "thermal_conductivity": {"method": "Calculated by the harmonic theory of Allen and Feldman, in r²SCAN+rVV10 without spin, by our plane-wave PAW DFT code. That relaxed each cell's atoms again at its volume, to 0.003 eV/Å, and found its force constants by perturbation theory, at 500 eV and Γ. They were interpolated to 4×4×4 wavevectors, with the long-ranged forces of the Born charges. A mode's diffusivity sums its couplings to the others by the heat flux, and we gave that sum's delta function a Gaussian's standard deviation of 1.5 to 1.6 meV, which is four spacings of the lower half of the modes. The modes have Bose–Einstein statistics, and the structure is frozen at every temperature. Anharmonicity, the long free paths of sound waves, any electrons' heat and a film's interfaces are left out.", "known_error": "It usually reads low, and it failed its check on films. For about 55 bulk oxide glasses at room temperature, it gave a median 0.8 of the measured value, and 0.65 to 1.1 for eight in ten. About a quarter of those were measured as diffusivities, which we multiplied by our own heat capacities. For 19 oxide and nitride films the median was 0.8 too, but that range was 0.5 to 1.6, and it predicted the changes between one laboratory's films no better than assuming none. In–Zn and In–Ga–Zn oxides read 0.45 to 0.75, and no oxide of Hf or Zr could be checked. Other temperatures are nearly unchecked, and the cold values can be much lower still, as Si₃N₄'s was at 100 K.", "numerical_tests": "In tests on three to fourteen oxide cells each, other k-points, a higher cutoff or HSE06 moved the value at 300 K by under 2%. Twice the atoms moved Al₂O₃'s by 2%, and SiO₂'s by −1 ± 8%. VASP's force constants, with our own sum, agreed within 3% in two cells.", "at_300_k_w_per_m_k": 0.993, "its_standard_error_over_the_cells": 0.02, "by_cell_at_300_k_w_per_m_k": {"1": 0.959, "2": 1.03, "3": 1.04, "4": 1.0, "5": 0.912, "6": 1.01}, "thermal_diffusivity_at_300_k_mm2_per_s": 0.512, "by_temperature_w_per_m_k": {"100 K": 0.456, "150 K": 0.662, "200 K": 0.809, "250 K": 0.914, "300 K": 0.993, "400 K": 1.1, "500 K": 1.16, "600 K": 1.21}}, "minimum_thermal_conductivity": {"method": "Cahill and Pohl's formula, for comparison, with the speeds of sound from Voigt's averages of VASP's r²SCAN+rVV10 elastic constants. For those a learned potential proposed how the ions follow a strain.", "known_error": "For about 75 oxides and nitrides, the value at 300 K was a median 1.0 times the measured one, and 0.7 to 1.6 for eight in ten. Such cells' Young's moduli average about a fifth under the measured ones, so the speeds are probably a tenth low.", "longitudinal_and_transverse_speeds_km_per_s": [6.67, 3.92], "at_300_k_w_per_m_k": 1.2, "at_high_temperature_w_per_m_k": 1.5}, "thermodynamics": {"method": "Our harmonic sums over the same r²SCAN+rVV10 modes of our DFT code, at constant volume.", "known_error": "They weren't checked against measurements. They leave out anharmonicity, expansion, the glass transition and the configurational entropy.", "heat_capacity_j_per_g_k": {"100 K": 0.249, "150 K": 0.409, "200 K": 0.545, "250 K": 0.658, "300 K": 0.753, "400 K": 0.894, "500 K": 0.988, "600 K": 1.05}, "vibrational_entropy_at_300_k_j_per_k_and_mole_of_atoms": 13.5, "zero_point_energy_mev_per_atom": 101.0}, "vibrations": {"method": "Our sums over the same harmonic r²SCAN+rVV10 modes and Allen–Feldman diffusivities of our DFT code, with the cells pooled. A participation ratio is 1 where all atoms share a mode's energy equally.", "known_error": "They weren't checked against measurements. In four cells of various glasses, VASP's wavenumbers agreed within about 5 cm⁻¹ (root mean square). So small a cell describes the lowest band poorly, and overstates a localised mode's participation ratio.", "columns": ["per cent of the modes", "their mean diffusivity in mm²/s", "per cent of the conductivity at 300 K", "their mean participation ratio at Γ", "per cent of the infrared intensity at Γ, by the Born charges of every cell"], "by_wavenumber_per_cm": {"0 to 100": [4.0, 1.032, 13.2, 0.43, 0.1], "100 to 200": [11.8, 0.743, 27.1, 0.46, 1.0], "200 to 300": [13.1, 0.572, 21.6, 0.45, 2.4], "300 to 400": [13.3, 0.486, 16.6, 0.48, 4.6], "400 to 500": [12.2, 0.38, 10.4, 0.47, 9.3], "500 to 600": [7.3, 0.291, 4.1, 0.36, 6.0], "600 to 700": [5.9, 0.255, 2.3, 0.32, 4.2], "700 to 800": [6.8, 0.233, 1.9, 0.29, 6.8], "800 to 900": [6.0, 0.149, 0.9, 0.2, 12.7], "900 to 1000": [5.8, 0.128, 0.5, 0.13, 20.1], "1000 to 1100": [7.1, 0.219, 0.8, 0.19, 20.5], "1100 to 1200": [5.2, 0.253, 0.5, 0.15, 9.2], "1200 to 1300": [1.3, 0.178, 0.1, 0.06, 2.7], "1300 to 1400": [0.1, 0.055, 0.0, 0.02, 0.2]}}, "dielectric_response": {"method": "Perturbation theory in r²SCAN+rVV10 by our DFT code, on a shifted 2×2×2 mesh, with the ions' part from the harmonic modes at Γ. One soft mode can dominate that part in a cell, so these are medians over every cell.", "known_error": "These weren't themselves checked against measurements. In 356 oxide cells both constants were a median 2% above those of a method in VASP, whose static constant erred by about 25% against measured oxides. That one was 1.6 to 1.8 times too high for five of nine films with much La or Zr, and only 0.4 to 0.6 of the four highest measured constants, those of Nb₂O₅, SrTa₂O₆, LaLuO₃ and a bismuth borate.", "electronic_dielectric_constant": 2.56, "static_dielectric_constant": 5.53, "mean_born_charges_e": {"Mg": 2.03, "N": -2.01, "O": -1.71, "Si": 3.15}}, "run_times": ["r²SCAN+rVV10 relaxation, perturbation theory with a field and Allen–Feldman sums in our DFT code, 6 runs (98 to 101 atoms): 339 to 437 s each on 16 vCPUs (AMD EPYC)."]}